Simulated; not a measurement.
{"material": "amorphous SiO₂/largely crystalline HfO₂ with an oxide layer of 75% B and 25% In", "family": "dipole layers between amorphous silica and largely crystalline hafnia", "design": {"dopant": "B", "codopant": "In", "share": 25}, "added_cations_1e14_per_cm2": {"B": 5.44, "In": 1.81}, "method": "Learned potentials made this structure. NEP89 quenched the two films, and PET-MAD relaxed them, and then, with every mass set to 25 u, melted the middle of the stack at 5000 K, held it at 3200 K for 4.5 ps, cooled it to 1400 K in 9 ps and then to 100 K, and relaxed it. r²SCAN at 500 eV (PAW, Γ point, dipole correction) then relaxed it for up to 12 steps, towards 0.12 eV/Å. Atoms tagged 0 stayed where the potentials put them, and those tagged 2 moved as one body. The undoped stacks' and crystalline oxides' values were calculated beforehand in the DFT code, with the same PAW files. A threshold shift is the vacuum step of a blank, which is the same stack with a layer of HfO₂, less this stack's.", "check_against_measurements": "This method missed its check: for six elements, differences between mean shifts were 0.32 V off, where 0.25 was allowed and predicting no change gives 0.44. That supports a large change's direction, and not its size. The other quantities are unchecked. No measured shift was compared for B. No measured shift was compared for In.", "limits": "There is no silicon channel, gate metal or fixed charge, and the layer was put at the interface by hand. The potentials have no explicit long-range electrostatics. PET-MAD's energies favour large dipoles more than r²SCAN's do, so it probably exaggerates differences between layers. The slab's free faces can set its gap. The melt's height is fixed by an assumed volume for each oxide, which the added thickness mostly repeats.", "note": "This is one small glass. Its step scatters from glass to glass by 0.6 to 1.2 V, depending on the layer, so only the mean of many is a prediction. A state's shares are as the DFT code divides it among the atoms, and another division would give other shares.", "zero_of_the_shifts": "The blank only adds HfO₂ to HfO₂, which should shift nothing, yet its vacuum step lies 0.26 ± 0.05 V from that of the stack with no layer, for an unknown cause. So the zero of these shifts is unsure by about that much, and those from the blank were mostly more negative than the measured ones. This layer's mean shift is negative from the blank and positive from the stack with no layer, so the calculation doesn't show which way it moves a threshold.", "threshold_shift_of_all_cells_V": {"mean": -0.153, "standard_error": 0.076, "cells": 126, "mean_from_the_stack_with_no_layer": 0.111}, "r2SCAN": {"vacuum_step_hafnia_less_silica_eV": -1.52, "slab_gap_eV": 3.866, "highest_filled_state_shares": {"O": 0.95, "Si": 0.01, "Hf": 0.01, "B": 0.02, "In": 0.01}, "lowest_empty_state_shares": {"O": 0.52, "Si": 0.1, "Hf": 0.09, "B": 0.03, "In": 0.25}, "threshold_shift_V": -0.175, "largest_force_left_eV_per_angstrom": 0.124, "dopants": {"B": {"effective_coordination_number": 2.97, "oxygen_bond_angstrom": 1.37, "share_of_its_oxygens_on_Si": 0.44, "share_of_its_oxygens_on_Hf": 0.5}, "In": {"effective_coordination_number": 4.91, "oxygen_bond_angstrom": 2.127, "share_of_its_oxygens_on_Si": 0.1, "share_of_its_oxygens_on_Hf": 0.8}}, "Si_O_Si_bridges": 41, "oxygens_on_one_Si": 14, "O_O_bonds": 0}, "structure_from_the_learned_potentials": {"cell_angstrom": [10.5, 10.5, 29.0], "elements": "O O O O O Si Si O O O O O O O Si O O Si O O O Si Si Si Si O O Si O O O Si O Si O O O O O O O Si O O O Si O Si O O Si Si O O Si O Si O O Si Si O O O Si O Si O O Si O Si O O O O Hf Hf O Hf Hf O O O O O O O O Hf O O Hf Hf O Hf O Hf Hf O O O Hf O Hf Hf O Hf O Hf O O O O Hf O Hf Hf O Hf O Hf O Hf O O O O O O O O O O O O O O O Hf Hf Hf O O B O B O O O B B B O O In O In O O O O O B", "tags": "00010000110000011110000101110100111110010010011010111110110100111001111021121221221111122221212221111121122211212212122211121112221211222121211211111111111111111111", "positions_angstrom": [[8.595, 2.858, 5.42], [7.49, 2.323, 7.731], [4.572, 2.184, 8.015], [4.966, 7.165, 13.459], [8.938, 7.068, 8.672], [7.246, 3.088, 6.322], [4.482, 1.883, 6.426], [7.182, 4.684, 6.604], [5.843, 2.656, 13.188], [4.549, 0.141, 9.798], [0.291, 10.341, 8.085], [3.583, 8.041, 5.968], [9.866, 8.601, 6.379], [5.073, 6.066, 6.533], [10.054, 2.414, 6.023], [9.656, 6.808, 11.354], [0.387, 2.762, 11.039], [4.432, 1.755, 9.604], [2.924, 2.207, 10.112], [5.875, 2.416, 5.742], [7.478, 7.368, 6.57], [3.532, 6.531, 6.573], [8.811, 2.454, 8.653], [5.404, 5.8, 12.757], [6.568, 6.095, 7.107], [8.849, 3.678, 9.704], [2.839, 9.075, 11.062], [3.165, 3.862, 13.635], [2.935, 6.519, 8.093], [3.792, 5.246, 9.846], [10.207, 0.818, 5.685], [3.209, 9.513, 6.556], [2.601, 2.746, 12.62], [2.239, 9.858, 12.384], [2.314, 0.234, 16.006], [1.467, 0.602, 11.708], [9.005, 1.119, 9.607], [2.65, 5.409, 5.759], [6.499, 6.269, 8.728], [5.628, 2.423, 10.524], [4.184, 0.282, 6.181], [2.167, 3.931, 6.3], [0.934, 6.12, 9.61], [8.343, 9.506, 8.197], [10.048, 2.59, 7.633], [5.161, 6.327, 9.797], [4.22, 3.3, 14.765], [9.527, 10.202, 9.095], [6.749, 5.267, 13.513], [0.786, 3.398, 5.596], [1.855, 2.117, 11.352], [3.56, 10.277, 15.092], [10.195, 8.893, 9.977], [4.699, 7.89, 9.73], [10.134, 7.239, 9.813], [2.064, 4.099, 7.934], [3.768, 9.217, 9.688], [6.66, 9.178, 13.559], [1.741, 9.798, 5.961], [9.349, 3.307, 11.213], [8.673, 8.107, 7.403], [3.147, 9.31, 8.158], [1.132, 9.077, 13.306], [9.646, 4.716, 15.053], [0.586, 5.386, 14.749], [3.262, 2.797, 5.895], [2.335, 5.307, 9.005], [5.856, 5.999, 11.209], [6.352, 0.446, 11.987], [6.511, 2.025, 11.865], [8.268, 7.309, 14.98], [0.245, 10.005, 6.495], [3.955, 2.718, 23.513], [5.248, 2.73, 19.941], [7.814, 4.803, 17.379], [1.514, 2.717, 23.573], [1.034, 6.383, 17.914], [2.663, 4.467, 23.148], [9.163, 7.966, 21.559], [5.72, 8.061, 15.017], [0.075, 6.216, 22.049], [9.204, 9.722, 23.509], [1.158, 6.28, 15.948], [5.197, 4.523, 17.96], [4.915, 0.629, 15.521], [10.074, 9.705, 19.897], [0.815, 1.392, 18.176], [9.203, 2.721, 23.512], [6.762, 2.719, 23.566], [2.662, 0.966, 23.147], [6.443, 0.969, 21.748], [7.716, 8.035, 17.944], [7.909, 4.468, 23.14], [3.92, 4.408, 19.445], [1.514, 9.715, 23.572], [0.076, 2.718, 22.043], [9.166, 0.975, 21.555], [9.545, 1.13, 19.268], [4.563, 0.932, 19.392], [6.184, 6.378, 16.056], [10.324, 2.816, 20.007], [2.13, 8.37, 18.32], [2.662, 7.965, 23.149], [4.987, 7.771, 17.876], [1.136, 9.873, 17.38], [5.324, 6.219, 22.039], [6.439, 4.469, 21.749], [7.91, 7.968, 23.141], [2.754, 2.767, 18.948], [7.721, 5.2, 15.28], [3.915, 0.969, 21.561], [7.752, 9.107, 11.487], [6.763, 6.219, 23.565], [3.956, 9.721, 23.519], [9.071, 7.807, 19.47], [3.914, 7.973, 21.562], [3.804, 7.843, 19.345], [7.912, 0.969, 23.139], [1.191, 0.968, 21.758], [0.078, 9.716, 22.042], [7.883, 6.092, 19.598], [9.135, 4.417, 19.224], [5.79, 0.983, 17.68], [5.325, 2.718, 22.04], [1.822, 4.43, 14.32], [9.602, 4.583, 12.166], [8.135, 2.52, 18.776], [1.189, 4.469, 21.762], [1.516, 6.216, 23.58], [3.958, 6.219, 23.516], [10.438, 6.349, 19.871], [6.763, 9.719, 23.567], [6.775, 9.776, 16.196], [4.991, 9.61, 19.931], [9.16, 4.474, 21.557], [3.912, 4.472, 21.559], [9.204, 6.218, 23.52], [10.172, 7.94, 17.726], [1.191, 7.963, 21.76], [8.781, 8.902, 16.372], [5.324, 9.719, 22.043], [6.389, 6.335, 18.136], [9.47, 10.484, 17.423], [6.44, 7.97, 21.75], [5.543, 3.042, 14.457], [8.093, 2.488, 11.847], [5.855, 0.247, 16.452], [6.556, 3.283, 15.396], [0.219, 6.304, 13.366], [9.42, 9.597, 14.159], [0.24, 9.276, 14.34], [10.071, 5.829, 12.273], [2.074, 1.649, 18.628], [0.042, 4.687, 17.944], [5.093, 6.199, 19.929], [6.559, 3.017, 17.501], [3.968, 8.765, 15.462], [8.574, 8.058, 13.011], [3.34, 10.391, 13.468], [2.716, 5.946, 18.992], [0.452, 8.988, 15.666], [2.775, 0.438, 18.699], [4.052, 4.897, 12.776], [6.888, 9.75, 12.322]]}, "structure_after_r2SCAN": {"cell_angstrom": [10.5, 10.5, 29.0], "elements": "O O O O O Si Si O O O O O O O Si O O Si O O O Si Si Si Si O O Si O O O Si O Si O O O O O O O Si O O O Si O Si O O Si Si O O Si O Si O O Si Si O O O Si O Si O O Si O Si O O O O Hf Hf O Hf Hf O O O O O O O O Hf O O Hf Hf O Hf O Hf Hf O O O Hf O Hf Hf O Hf O Hf O O O O Hf O Hf Hf O Hf O Hf O Hf O O O O O O O O O O O O O O O Hf Hf Hf O O B O B O O O B B B O O In O In O O O O O B", "tags": "00010000110000011110000101110100111110010010011010111110110100111001111021121221221111122221212221111121122211212212122211121112221211222121211211111111111111111111", "positions_angstrom": [[8.595, 2.858, 5.42], [7.49, 2.323, 7.731], [4.572, 2.184, 8.015], [4.779, 6.892, 13.633], [8.938, 7.068, 8.672], [7.246, 3.088, 6.322], [4.482, 1.883, 6.426], [7.182, 4.684, 6.604], [5.982, 2.692, 13.026], [4.507, 0.148, 9.833], [0.291, 10.341, 8.085], [3.583, 8.041, 5.968], [9.866, 8.601, 6.379], [5.073, 6.066, 6.533], [10.054, 2.414, 6.023], [9.72, 6.792, 11.332], [0.484, 2.88, 11.056], [4.483, 1.759, 9.595], [3.033, 2.335, 10.126], [5.875, 2.416, 5.742], [7.478, 7.368, 6.57], [3.532, 6.531, 6.573], [8.811, 2.454, 8.653], [5.406, 5.73, 12.734], [6.568, 6.095, 7.107], [8.868, 3.67, 9.701], [2.762, 8.946, 10.895], [3.346, 3.677, 13.62], [2.935, 6.519, 8.093], [3.797, 5.27, 9.842], [10.207, 0.818, 5.685], [3.209, 9.513, 6.556], [2.644, 2.569, 12.671], [2.123, 9.81, 12.113], [2.375, 0.462, 15.743], [1.475, 0.6, 11.394], [9.017, 1.12, 9.597], [2.65, 5.409, 5.759], [6.499, 6.269, 8.728], [5.783, 2.334, 10.425], [4.184, 0.282, 6.181], [2.167, 3.931, 6.3], [0.934, 6.112, 9.587], [8.343, 9.506, 8.197], [10.048, 2.59, 7.633], [5.155, 6.356, 9.776], [4.458, 3.161, 14.722], [9.527, 10.202, 9.095], [6.866, 5.315, 13.339], [0.786, 3.398, 5.596], [1.922, 2.135, 11.307], [3.471, 10.265, 14.812], [10.193, 8.892, 9.97], [4.756, 7.925, 9.643], [10.153, 7.244, 9.788], [2.064, 4.099, 7.934], [3.783, 9.205, 9.64], [6.491, 8.882, 13.366], [1.741, 9.798, 5.961], [9.396, 3.284, 11.198], [8.673, 8.107, 7.403], [3.147, 9.31, 8.158], [0.91, 9.072, 12.896], [9.925, 4.667, 14.797], [0.876, 5.308, 14.505], [3.262, 2.797, 5.895], [2.335, 5.307, 9.005], [5.806, 6.138, 11.22], [6.32, 0.397, 12.084], [6.627, 1.932, 11.781], [8.767, 7.19, 14.695], [0.245, 10.005, 6.495], [4.19, 2.831, 23.052], [5.445, 2.821, 19.458], [8.027, 4.866, 17.084], [1.748, 2.83, 23.113], [1.25, 6.523, 17.484], [2.898, 4.58, 22.687], [9.398, 8.079, 21.098], [5.482, 8.07, 15.006], [0.309, 6.329, 21.588], [9.439, 9.835, 23.049], [1.368, 6.439, 15.536], [5.378, 4.648, 17.53], [4.976, 0.4, 15.086], [10.385, 9.815, 19.432], [0.934, 1.541, 17.716], [9.438, 2.834, 23.051], [6.997, 2.832, 23.106], [2.897, 1.079, 22.686], [6.678, 1.082, 21.288], [7.867, 8.148, 17.63], [8.144, 4.581, 22.68], [4.088, 4.504, 18.981], [1.748, 9.828, 23.111], [0.311, 2.831, 21.582], [9.4, 1.088, 21.095], [9.722, 1.244, 18.86], [4.636, 1.04, 18.957], [6.546, 6.498, 15.74], [10.561, 2.93, 19.563], [2.303, 8.474, 17.936], [2.897, 8.078, 22.688], [5.142, 7.833, 17.309], [1.201, 9.97, 17.056], [5.559, 6.332, 21.578], [6.674, 4.582, 21.289], [8.145, 8.081, 22.68], [2.957, 2.838, 18.473], [8.013, 5.228, 14.993], [4.15, 1.082, 21.101], [7.647, 9.082, 11.334], [6.998, 6.332, 23.104], [4.191, 9.834, 23.058], [9.295, 7.925, 19.047], [4.149, 8.086, 21.102], [4.013, 7.956, 18.862], [8.147, 1.082, 22.678], [1.426, 1.081, 21.297], [0.313, 9.829, 21.582], [8.126, 6.202, 19.236], [9.386, 4.535, 18.809], [5.821, 1.074, 17.215], [5.56, 2.831, 21.58], [2.112, 4.266, 14.453], [9.457, 4.611, 12.096], [8.312, 2.614, 18.449], [1.424, 4.582, 21.301], [1.75, 6.329, 23.119], [4.193, 6.332, 23.055], [10.668, 6.465, 19.435], [6.998, 9.832, 23.106], [6.89, 9.807, 15.885], [5.166, 9.723, 19.44], [9.395, 4.587, 21.096], [4.146, 4.586, 21.098], [9.439, 6.331, 23.06], [10.346, 8.052, 17.296], [1.426, 8.076, 21.3], [8.87, 8.994, 15.986], [5.559, 9.832, 21.583], [6.646, 6.42, 17.781], [9.53, 10.568, 17.091], [6.675, 8.083, 21.29], [5.771, 3.01, 14.317], [8.226, 2.326, 11.797], [5.932, 0.255, 16.058], [6.833, 3.26, 15.17], [0.726, 5.966, 12.969], [9.266, 9.608, 13.854], [0.112, 9.371, 13.969], [10.225, 5.721, 12.121], [2.191, 1.751, 18.19], [0.282, 4.811, 17.523], [5.307, 6.339, 19.47], [6.71, 3.073, 17.247], [3.645, 8.734, 15.264], [8.446, 7.917, 12.78], [3.212, 10.311, 13.203], [2.941, 6.064, 18.539], [0.489, 9.257, 15.274], [2.812, 0.51, 18.399], [4.182, 4.659, 12.655], [6.779, 9.634, 12.224]]}, "run_times": ["melt and quench of 2 cells with the learned potential PET-MAD, 64 runs (164 atoms): 2,029 to 5,369 s each on 4 vCPUs (AMD EPYC, Intel Xeon).", "r²SCAN relaxation, 127 runs (164 atoms): 110 to 740 s each on 16 vCPUs (AMD EPYC, Intel Xeon).", "HSE06 single point, 4 runs (164 atoms): 589 to 679 s each on 16 vCPUs (AMD EPYC)."]}